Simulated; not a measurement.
{"title": "A matched pair for the selective deposition of Mo: Mo(NMe₂)₄, with no inhibitor, on TiSi₂(001) and on SiO₂", "precursor": "Mo(NMe₂)₄ [tetrakis(dimethylamido)molybdenum]", "co-reactant": "H₂ [hydrogen]", "series": ["Selective deposition: Mo(NMe₂)₄ [tetrakis(dimethylamido)molybdenum], with no inhibitor, on two surfaces. The first is each member in turn, and the second is amorphous SiO₂ with 4.1 OH per nm²", "Selective deposition: each precursor, with no inhibitor, on two surfaces. The first is bare C54-TiSi₂(001), and the second is amorphous SiO₂ with 4.1 OH per nm²"], "method": "Plane-wave PAW DFT, on periodic slabs. Learned potentials quenched any glass and proposed the poses and paths, and r²SCAN+rVV10 refined the lowest, so it gives the structures, bond lengths and charges. The other functionals' energies are single points on those structures, with hybrids only where the slab has a gap. A lower pose or path may exist, and only a few sorts of first reaction were searched.", "known_errors": "Such calculations failed our test of whether they predict a measured selectivity. A kinetic rule, which we fixed beforehand, turned their energies into a call of growth on one surface, on the other, or with no selectivity. It was right for 22 of 50 published cases (44%), where always saying “no selectivity” is right for 25. Of the 25 selective cases it got 6 and had 3 backwards, and it called 9 of the other 25 selective. Where all the functionals agreed it was right for 19 of 38. On 24 further cases it got 11, as does that same guess. This tests the slabs, the energies and that rule together, and says nothing of any one energy's accuracy. The simpler comparisons of rates that are given here weren't tested themselves, and neither they nor the methods' agreement should be read as a forecast of whether or where a film grows. Each surface is one small, ideal patch, which is taken to stay as it is. A rate is that of the most reactive site that was found, however scarce, so a face with few such sites can seem as reactive as one with many. Steps, grain boundaries, dirt, later reactions, the precursor's decomposition in the gas and the growth of nuclei are left out, so a ratio of first steps' rates isn't a film's selectivity. This method's transition states missed our check against measurements: r²SCAN+rVV10 put 18 of 19, mostly of small molecules on silicon and metals, lower against the gas than experiments do, and was off by 0.38 eV on average (76% of their mean size, or 3.7 decades in a rate at 250 °C), and rev-vdW-DF2 by 0.30 eV (59%). A second check judged r²SCAN+rVV10's mean errors by pass marks that we fixed beforehand. Its measurements are mostly of small molecules, and its desorptions mostly of weakly bound ones, near 200 K. The 55 free-energy barriers to desorption from metals were 22% off, mostly too high, which passes, but is no better than guessing one value for all (rev-vdW-DF2 was 30% off, mostly too low, and misses). Without Au and Ag r²SCAN+rVV10's error is 32%, which would miss. The 31 on bare oxides and graphite were 18% off, which passes (rev-vdW-DF2 was 29% off, and misses). The 20 prefactors of desorption were 1.5 decades off, mostly too high, which only just passes, but is no better than guessing one value for all. The 16 free-energy barriers to a first reaction on metals were 26% off, mostly too low, which misses (rev-vdW-DF2 was 26% off, mostly too low, and misses). The 14 free-energy barriers to a layer's decomposition on metals were 51% off, mostly too high, which misses, and is no better than guessing one value for all (rev-vdW-DF2 was 50% off, and misses). The worst was four times too high, in a perfect layer that left its fragments no free site, and 3 more layers gave no value. The 10 chances that a precursor reacts at a collision were 4.2 decades off, too high in 8, which misses, and is no better than guessing one value for all (rev-vdW-DF2 was 4.0 decades off, too high in 8, and misses). About half of those references are our estimates from the dose that saturates a face, whereas the calculation is for its best site. The 12 chances that H₂ or CH₄ reacts at a collision with a metal were 1.6 decades off, too high in 12, which passes (rev-vdW-DF2 was 1.0 decades off, too high in 10, and passes). The 43 full layers' densities were 27% off, which misses. On metals the outcome was right for 42 of 43 molecules that react on heating, and 18 of 27 that leave whole, which misses. Another 5 of its slowest cases hadn't ended. No rate was checked for a precursor of Mo, Ru or Hf, on a native oxide, or for any precursor on a layer. The TiSi₂(001) slab isn't in its lowest form. The values here count from the slab as it was prepared, unless they say otherwise. We didn't test whether a state has taken a lower form. The SiO₂ slab isn't in its lowest form. The values here count from the slab as it was prepared, unless they say otherwise.", "definitions": "Energies are electronic ones, in eV, with no zero-point term. A binding energy, a top and a reaction energy count from the surface and the molecule apart, and are negative where they lie lower. A reaction's top is its highest saddle, or what stands in for one, and its products may lie higher still. Its barrier is that top above the whole molecule's bound state, as it's given. No barrier was searched between that state and the gas or a path's start, so the desorption barrier is taken as the binding's size. A reaction's values are those of the site where its path was followed, and its product may lie lower at another. A table of the fastest reaction's rates takes each method's own fastest at each temperature. A star marks what is bound to the surface, and ·H a molecule or ligand that has taken up a hydrogen.", "rates": {"about": "Rates are by transition-state theory, from each named method's energies on r²SCAN+rVV10's structures, with a value for each temperature. The spread is the range of the methods' logarithms. rev-vdW-DF2 and optB88-vdW are close kin, so their agreement shows little. Gases are ideal, with their translation, rigid rotation, symmetry number and spin. Calculated vibrations are r²SCAN+rVV10's harmonic ones, of the whole molecule and of the surface's light atoms that it engages. A small imaginary one counts as real, and any under 50 cm⁻¹ is raised to that. Estimated vibrations come from a rule of ours, which turns a gas's rigid motions into soft vibrations and is fitted to calculated ones, so their prefactors are only typical ones. On 919 calculated states, most of them outside that fit, it misses the free energy's thermal part by 12% on average (about 13-fold in a rate at 280 °C), and by far more with bulky ligands, so it's shifted to match a like calculated state where there is one. Every site is taken to cover 0.2 nm², to match the calculated one, to ignore its neighbours and to trap each molecule that strikes it while it's empty. Desorption follows from that by detailed balance. “At once” marks a constant over kT/h, about 10¹³ s⁻¹, where this theory fails and no spread is given. A reaction's rate is how fast an unreacted site is converted for good, if that were its only reaction. A product can fall back until its by-product leaves, or until a further step uses it up, which is assumed to take a second. Only the time that a site spends unreacted is counted, so a rate can exceed that step's. A reaction with no barrier, whose product lies below the bound molecule, is taken straight from the gas, with no wait as that molecule, so its rate is an upper limit. An H atom that splits off an arriving molecule on a metal is assumed not to return. The rate includes the wait for a molecule, so it can't exceed the collisions, and methods that all reach that limit may still differ on the barrier. Tunnelling, other conformers and a weakly bound molecule's free gliding are left out, so the spread isn't the whole error. These are single steps on an ideal face, and not rates of growth.", "celsius": [150, 250, 350], "pressures_Pa": {"precursor": 10, "co-reactant": 100}}, "surfaces": {"TiSi₂(001)": {"is": "bare C54-TiSi₂(001)", "note": "This four-layer slab takes a slight (2×1) distortion, which is calculated and not a measured one.", "work_function_eV": {"r²SCAN+rVV10": 3.84}}, "SiO₂": {"is": "amorphous SiO₂ with 4.1 OH per nm²", "note": "This is one patch of 1.5 nm² of one glass, whose sites differ from each other and from other patches'. It has strained small rings, and hollows about 5 Å deep.", "slab's_band_edges_from_the_vacuum_eV": {"r²SCAN+rVV10": {"highest_filled": -8.15, "lowest_empty": -1.93}, "HSE06-D3(BJ)": {"highest_filled": -9.09, "lowest_empty": -1.75}}}}, "precursor_on_the_clean_surfaces": {"TiSi₂(001)": {"cell": "1.57 nm², 96 atoms before the gas, 3×3 k-points and 510 eV", "whole_molecule": {"held_by": "2 bonds between its Mo and the face's Si, 2 bonds between its N and the face's Ti and 2 bonds between its C and the face's Ti", "shortest_distances_Å": {"its Mo to the face's Si": 2.52, "its N to the face's Ti": 2.12, "its C to the face's Ti": 2.65}, "its_most_stretched_bond": "Mo–N, by 18%", "bader_charge_of_the_bound_molecule_e": -0.88, "binding_energy_eV": {"r²SCAN+rVV10": -4.54, "rev-vdW-DF2": -4.27, "optB88-vdW": -4.25, "spread": "0.29 eV (6%)"}, "vibrations": "calculated", "desorption": {"log10_prefactor_per_second_at_250_C": 24.1, "log10_rate_constant_per_second": {"r²SCAN+rVV10": [-29.1, -18.9, -12.0], "rev-vdW-DF2": [-25.9, -16.4, -9.9], "optB88-vdW": [-25.7, -16.1, -9.7], "spread": [3.4, 2.8, 2.3]}}}, "fastest_reaction_by_r²SCAN+rVV10_at_250_C": {"equation": "Mo(NMe₂)₄ → C₈H₂₃MoN₄* + H*, by C–H scission", "doubts": ["Some of these results are doubtful; see the notes after them."], "sort": "scission of one of its C–H bonds", "lengths_at_its_top_Å": {"C–H, parting": 1.56}, "bader_charge_of_the_gas's_atoms_at_its_end_e": -1.96, "barrier_eV": {"r²SCAN+rVV10": 0.75, "rev-vdW-DF2": 0.71, "optB88-vdW": 0.75, "spread": "0.04 eV (5%)"}, "top_eV": {"r²SCAN+rVV10": -3.79, "rev-vdW-DF2": -3.56, "optB88-vdW": -3.5, "spread": "0.29 eV (8%)"}, "reaction_energy_eV": {"r²SCAN+rVV10": -4.19, "rev-vdW-DF2": -3.95, "optB88-vdW": -3.91, "spread": "0.28 eV (7%)"}, "vibrations": "calculated", "log10_prefactor_per_second_at_250_C": 12.3, "notes_on_the_results": {"doubts": ["By r²SCAN+rVV10 at 250 °C its H could return within a second, so its rate holds only if that H is carried off.", "Its reaction energy is that of a lower form of the product, to which no way was calculated."]}}, "log10_rate_of_the_fastest_reaction_per_site_per_second": {"r²SCAN+rVV10": [4.1, 4.1, 4.1], "rev-vdW-DF2": [4.2, 4.1, 4.1], "optB88-vdW": [4.1, 4.1, 4.1], "spread": [0.1, 0.0, 0.0]}, "other_reactions": [{"equation": "Mo(NMe₂)₄ → Mo(NMe₂)₃* + NMe₂*", "doubts": ["Some of these results are doubtful; see the notes after them."], "r²SCAN+rVV10": {"top_eV": -3.59, "reaction_energy_eV": -4.07}, "notes_on_the_results": {"doubts": ["At 250 °C its product mostly falls back.", "Its reaction energy is that of a lower form of the product, to which no way was calculated."]}}]}, "SiO₂": {"cell": "1.45 nm², 101 atoms before the gas, 1×1 k-points and 540 eV", "whole_molecule": {"held_by": "2 hydrogen bonds between its N and the face's H", "shortest_distances_Å": {"its N to the face's H": 1.6}, "bader_charge_of_the_bound_molecule_e": 0.19, "binding_energy_eV": {"r²SCAN+rVV10": -1.38, "rev-vdW-DF2": -1.27, "optB88-vdW": -1.58, "HSE06-D3(BJ)": -1.42, "ωB97M-V": -1.3, "spread": "0.31 eV (22%)"}, "vibrations": "calculated", "desorption": {"log10_prefactor_per_second_at_250_C": 19.6, "log10_rate_constant_per_second": {"r²SCAN+rVV10": [4.1, 7.1, 9.1], "rev-vdW-DF2": [5.4, 8.1, 10.0], "optB88-vdW": [1.8, 5.2, 7.5], "HSE06-D3(BJ)": [3.7, 6.7, 8.8], "ωB97M-V": [5.1, 7.9, 9.8], "spread": [3.6, 2.9, 2.5]}}}, "fastest_reaction_by_r²SCAN+rVV10_at_250_C": {"equation": "O–H* + Mo(NMe₂)₄ → O–Mo(NMe₂)₃* + HNMe₂", "doubts": ["Some of these results are doubtful; see the notes after them."], "sort": "exchange of its NMe₂ with the face's O–H", "reaction_energy_with_the_by_product_in_the_gas_eV": {"r²SCAN+rVV10": -1.19, "rev-vdW-DF2": -1.06, "optB88-vdW": -1.35, "HSE06-D3(BJ)": -1.28, "ωB97M-V": -1.29, "spread": "0.29 eV (24%)"}, "desorption_barrier_of_the_by_product_eV": {"r²SCAN+rVV10": 0.58, "rev-vdW-DF2": 0.45, "optB88-vdW": 0.6, "HSE06-D3(BJ)": 0.39, "ωB97M-V": 0.6, "spread": "0.21 eV (36%)"}, "vibrations": "calculated", "notes_on_the_results": {"doubts": ["No barrier was found on the path to its product, so its rate is an upper limit."]}}, "log10_rate_of_the_fastest_reaction_per_site_per_second": {"r²SCAN+rVV10": [4.2, 4.1, 4.1], "rev-vdW-DF2": [4.2, 4.1, 4.1], "optB88-vdW": [4.2, 4.1, 4.1], "HSE06-D3(BJ)": [4.2, 4.1, 4.1], "ωB97M-V": [4.2, 4.1, 4.1], "spread": [0.0, 0.0, 0.0]}}}, "co_reactant_on_the_clean_surface": {"TiSi₂(001)": {"cell": "1.57 nm², 96 atoms before the gas, 3×3 k-points and 510 eV", "whole_molecule": {"held_by": "no bond or hydrogen bond, going by distances", "shortest_distances_Å": {"its H to the face's Ti": 2.03}, "its_most_stretched_bond": "H–H, by 6%", "bader_charge_of_the_bound_molecule_e": -0.09, "binding_energy_eV": {"r²SCAN+rVV10": -0.43, "rev-vdW-DF2": -0.39, "optB88-vdW": -0.37, "spread": "0.06 eV (14%)"}, "vibrations": "calculated", "desorption": {"log10_prefactor_per_second_at_250_C": 14.7, "log10_rate_constant_per_second": {"r²SCAN+rVV10": [10.8, 11.5, 12.0], "rev-vdW-DF2": [11.2, 11.9, 12.3], "optB88-vdW": [11.5, 12.1, 12.5], "spread": [0.7, 0.6, 0.5]}}}, "fastest_reaction_by_r²SCAN+rVV10_at_250_C": {"equation": "H₂ → H* + H*", "doubts": ["Some of these results are doubtful; see the notes after them."], "sort": "scission of its H–H bond", "lengths_at_its_top_Å": {"H–H, parting": 1.29}, "bader_charge_of_the_gas's_atoms_at_its_end_e": -1.39, "barrier_eV": {"r²SCAN+rVV10": 0.38, "rev-vdW-DF2": 0.41, "optB88-vdW": 0.44, "spread": "0.06 eV (16%)"}, "top_eV": {"r²SCAN+rVV10": -0.05, "rev-vdW-DF2": 0.02, "optB88-vdW": 0.07, "spread": "0.12 eV"}, "reaction_energy_eV": {"r²SCAN+rVV10": -0.54, "rev-vdW-DF2": -0.45, "optB88-vdW": -0.41, "spread": "0.13 eV (24%)"}, "vibrations": "calculated", "log10_prefactor_per_second_at_250_C": 12.5, "notes_on_the_results": {"doubts": ["By r²SCAN+rVV10 at 250 °C its H could return within a second, so its rate holds only if that H is carried off."]}}, "log10_rate_of_the_fastest_reaction_per_site_per_second": {"r²SCAN+rVV10": [4.7, 4.5, 4.4], "rev-vdW-DF2": [3.8, 3.8, 3.8], "optB88-vdW": [3.2, 3.3, 3.4], "spread": [1.5, 1.2, 1.0]}}}, "co_reactant_on_what_the_precursor_leaves_at_250_C": {"SiO₂": {"the_fragment": "It's the product of O–H* + Mo(NMe₂)₄ → O–Mo(NMe₂)₃* + HNMe₂. The fragment is taken as given. By r²SCAN+rVV10 at 250 °C and 10 Pa it forms at 10^4.1 s⁻¹ for each site. An atom that is called the face's may be the fragment's.", "cell": "1.45 nm², 128 atoms before the gas, 1×1 k-points and 540 eV", "doubts": ["Some of these results are doubtful; see the notes after them."], "whole_molecule": {"held_by": "2 bonds between its H and the face's Mo", "shortest_distances_Å": {"its H to the face's Mo": 1.76}, "its_most_stretched_bond": "H–H, by 23%", "bader_charge_of_the_bound_molecule_e": -0.16, "binding_energy_eV": {"r²SCAN+rVV10": -0.18, "rev-vdW-DF2": -0.11, "optB88-vdW": -0.09, "HSE06-D3(BJ)": 0.1, "ωB97M-V": 0.13, "spread": "0.31 eV (172%)"}, "vibrations": "calculated", "desorption": {"log10_rate_constant_per_second": {"r²SCAN+rVV10": ["at once", "at once", "at once"], "rev-vdW-DF2": ["at once", "at once", "at once"], "optB88-vdW": ["at once", "at once", "at once"], "HSE06-D3(BJ)": ["at once", "at once", "at once"], "ωB97M-V": ["at once", "at once", "at once"]}}}, "fastest_reaction_by_r²SCAN+rVV10_at_250_C": {"equation": "Mo(NMe₂)₃* + H₂ → MoH(NMe₂)₂* + HNMe₂", "sort": "transfer of its hydrogen to the fragment's NMe₂", "lengths_at_its_top_Å": {"H–H, parting": 1.09, "H–N, forming": 1.28, "Mo–H, forming": 1.83}, "barrier_eV": {"r²SCAN+rVV10": 1.02, "rev-vdW-DF2": 1.05, "optB88-vdW": 1.08, "HSE06-D3(BJ)": 0.81, "ωB97M-V": 0.79, "spread": "0.29 eV (28%)"}, "top_eV": {"r²SCAN+rVV10": 0.84, "rev-vdW-DF2": 0.93, "optB88-vdW": 0.99, "HSE06-D3(BJ)": 0.91, "ωB97M-V": 0.92, "spread": "0.15 eV (18%)"}, "reaction_energy_with_the_by_product_in_the_gas_eV": {"r²SCAN+rVV10": 0.84, "rev-vdW-DF2": 0.89, "optB88-vdW": 0.98, "HSE06-D3(BJ)": 0.77, "ωB97M-V": 0.74, "spread": "0.24 eV (29%)"}, "desorption_barrier_of_the_by_product_eV": {"r²SCAN+rVV10": 0.76, "rev-vdW-DF2": 0.66, "optB88-vdW": 0.7, "HSE06-D3(BJ)": 0.56, "ωB97M-V": 0.8, "spread": "0.24 eV (32%)"}, "vibrations": "calculated", "log10_prefactor_per_second_at_250_C": 13.8}, "log10_rate_of_the_fastest_reaction_per_site_per_second": {"r²SCAN+rVV10": [-6.8, -4.7, -3.3], "rev-vdW-DF2": [-8.0, -5.7, -4.2], "optB88-vdW": [-8.6, -6.2, -4.6], "HSE06-D3(BJ)": [-7.6, -5.4, -3.9], "ωB97M-V": [-7.8, -5.6, -4.1], "spread": [1.8, 1.5, 1.3]}, "notes_on_the_results": {"doubts": ["The bound molecule has a bond far longer than in the gas (H–H, by 23%), so it's only loosely called whole.", "D3's coefficients for Mo switch near these structures, by a step of about 0.09 eV for each such atom, so HSE06-D3(BJ)'s values are less sure."]}}}, "comparison": {"about": "These are calculated steps on ideal slabs, and no forecast of whether or where a film grows, even where the methods agree. A rule that we built on such steps called 22 of 50 published cases of selective deposition rightly (44%), where always saying “no selectivity” gets 25. What follows comes from the same states as the rates above. The precursor's uptake is how often an empty site gains it for at least a second. Where the bound molecule stays that long, every collision is assumed to count, less any that a calculated saddle before that state turns back. Otherwise it's the collisions times the chance of its likeliest reaction that leaves its central atom there. It has a range where a product can fall back or carry that atom off, or where the whole molecule, if it ignored its neighbours, would fill most sites but leaves within a second, as the further step that uses that state up takes a second or no time. Where r²SCAN+rVV10 has a by-product leave within that second, its calculated exit is the further step, and gives no range.", "log10_of_the_precursor's_uptake_on_TiSi₂(001)_over_that_on_SiO₂": {"r²SCAN+rVV10": [0.0, 0.0, 0.0], "rev-vdW-DF2": [0.0, 0.0, 0.0], "optB88-vdW": [0.0, 0.0, 0.0], "spread": [0.0, 0.0, 0.0]}, "at_250_C": "By r²SCAN+rVV10, on TiSi₂(001) the precursor binds by 4.5 eV and stays, and is assumed to be taken up at every collision, which is an upper limit, as any barrier on its way in is left out. On SiO₂ the precursor is taken up by reacting (O–H* + Mo(NMe₂)₄ → O–Mo(NMe₂)₃* + HNMe₂), at about 10^4 s⁻¹. On SiO₂ DFT didn't search for a barrier on the way to that path's start, so the rate may be too high. Its calculated uptake is within tenfold on the two by all 3 methods. It's over 1 s⁻¹ on both by all 3 methods."}, "run_times": {"about": "Measured hours of all the calculations that this pair draws on, most of which other records share. A card is a GPU.", "programs": ["dft", "dft", "PET-MAD-S 1.6.0", "simple-dftd3 1.7"], "r²SCAN+rVV10": {"core_hours": 977.0}, "rev-vdW-DF2": {"core_hours": 51.21}, "optB88-vdW": {"core_hours": 51.38}, "HSE06-D3(BJ)": {"core_hours": 20.15, "card_hours": 0.04}, "ωB97M-V": {"core_hours": 35.13, "card_hours": 0.09}, "searches, and other runs": {"core_hours": 189.61, "card_hours": 0.1}}}